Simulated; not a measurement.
{"material": "amorphous SiO₂/largely crystalline HfO₂ with an oxide layer of 75% Th and 25% Ba", "family": "dipole layers between amorphous silica and largely crystalline hafnia", "design": {"dopant": "Th", "codopant": "Ba", "share": 25}, "added_cations_1e14_per_cm2": {"Ba": 1.81, "Th": 5.44}, "method": "Learned potentials made this structure. NEP89 quenched the two films, and PET-MAD relaxed them, and then, with every mass set to 25 u, melted the middle of the stack at 5000 K, held it at 3200 K for 4.5 ps, cooled it to 1400 K in 9 ps and then to 100 K, and relaxed it. r²SCAN at 500 eV (PAW, Γ point, dipole correction) then relaxed it for up to 12 steps, towards 0.12 eV/Å. Atoms tagged 0 stayed where the potentials put them, and those tagged 2 moved as one body. The undoped stacks' and crystalline oxides' values were calculated beforehand in the DFT code, with the same PAW files. A threshold shift is the vacuum step of a blank, which is the same stack with a layer of HfO₂, less this stack's.", "check_against_measurements": "This method missed its check: for six elements, differences between mean shifts were 0.32 V off, where 0.25 was allowed and predicting no change gives 0.44. That supports a large change's direction, and not its size. The other quantities are unchecked. No measured shift was compared for Ba. No measured shift was compared for Th.", "limits": "There is no silicon channel, gate metal or fixed charge, and the layer was put at the interface by hand. The potentials have no explicit long-range electrostatics. PET-MAD's energies favour large dipoles more than r²SCAN's do, so it probably exaggerates differences between layers. The slab's free faces can set its gap. The melt's height is fixed by an assumed volume for each oxide, which the added thickness mostly repeats.", "note": "This is one small glass. Its step scatters from glass to glass by 0.6 to 1.2 V, depending on the layer, so only the mean of many is a prediction. A state's shares are as the DFT code divides it among the atoms, and another division would give other shares.", "zero_of_the_shifts": "The blank only adds HfO₂ to HfO₂, which should shift nothing, yet its vacuum step lies 0.26 ± 0.05 V from that of the stack with no layer, for an unknown cause. So the zero of these shifts is unsure by about that much, and those from the blank were mostly more negative than the measured ones.", "threshold_shift_of_all_cells_V": {"mean": -0.793, "standard_error": 0.072, "cells": 128, "mean_from_the_stack_with_no_layer": -0.529}, "r2SCAN": {"vacuum_step_hafnia_less_silica_eV": -1.135, "slab_gap_eV": 4.488, "highest_filled_state_shares": {"O": 0.95, "Si": 0.0, "Hf": 0.05, "Ba": 0.0, "Th": 0.0}, "lowest_empty_state_shares": {"O": 0.49, "Si": 0.01, "Hf": 0.24, "Ba": 0.02, "Th": 0.24}, "threshold_shift_V": 0.033, "largest_force_left_eV_per_angstrom": 0.096, "dopants": {"Ba": {"effective_coordination_number": 7.39, "oxygen_bond_angstrom": 2.881, "share_of_its_oxygens_on_Si": 0.44, "share_of_its_oxygens_on_Hf": 0.44}, "Th": {"effective_coordination_number": 5.73, "oxygen_bond_angstrom": 2.344, "share_of_its_oxygens_on_Si": 0.36, "share_of_its_oxygens_on_Hf": 0.48}}, "Si_O_Si_bridges": 44, "oxygens_on_one_Si": 9, "O_O_bonds": 0}, "structure_from_the_learned_potentials": {"cell_angstrom": [10.5, 10.5, 30.0], "elements": "O Si O Si O O Si Si O Si O Si O O O O Si O O O O Si Si O O O Si O O O O O Si O O O O Si O O O O Si O O Si Si Si O O O Si O O Si O O O O O O Si Si O O O O O Si Si Si Si O O O O O Hf O Hf O Hf O O O O Hf O O O Hf O O O Hf Hf O O O O O Hf O O O Hf O O O O O Hf Hf Hf Hf Hf Hf O O Hf O O O O Hf Hf O Hf O O Hf O Hf O O O O Hf Hf Hf O O O O Ba O O O O Th O Th O O O Ba O Th O O O Th O O Th Th", "tags": "1100011110000011101010000110011010101000100101000000110010011111111111001212111211112212122112111112212212221221121221222122121222221111221212111111111111111111111111", "positions_angstrom": [[2.364, 0.31, 13.318], [7.376, 3.6, 11.21], [5.775, 4.204, 5.683], [0.482, 7.724, 6.326], [7.397, 4.171, 7.693], [3.021, 3.998, 10.128], [5.52, 9.122, 11.158], [2.182, 1.061, 14.744], [5.173, 2.526, 14.535], [7.151, 4.893, 6.246], [1.87, 5.605, 8.562], [2.647, 4.184, 8.572], [4.549, 8.046, 6.584], [10.038, 4.964, 7.558], [7.053, 2.785, 9.798], [6.846, 5.18, 10.592], [6.497, 6.565, 9.901], [0.224, 9.252, 5.782], [7.802, 7.533, 9.622], [6.677, 8.81, 7.697], [6.213, 3.626, 12.424], [1.114, 0.074, 6.234], [10.056, 5.0, 5.926], [2.691, 8.866, 8.487], [0.391, 0.531, 7.603], [10.289, 6.474, 12.351], [2.516, 3.571, 11.583], [0.072, 7.45, 7.902], [1.223, 1.496, 5.453], [10.17, 5.61, 9.992], [0.134, 1.213, 12.312], [8.544, 4.627, 5.422], [2.531, 8.971, 10.098], [0.797, 4.043, 5.446], [2.47, 1.994, 11.445], [3.434, 2.932, 5.737], [6.617, 9.833, 10.133], [5.918, 7.465, 7.215], [4.088, 4.281, 7.836], [10.306, 6.548, 5.444], [1.757, 2.626, 14.64], [8.363, 1.619, 7.788], [0.286, 5.98, 8.582], [0.187, 7.426, 15.381], [2.669, 10.062, 6.288], [5.038, 3.816, 13.541], [9.507, 0.617, 8.41], [7.537, 9.067, 9.043], [5.611, 6.534, 8.507], [2.092, 7.518, 6.274], [8.942, 9.605, 8.515], [4.738, 3.371, 6.64], [8.013, 2.059, 11.926], [9.583, 1.033, 9.999], [7.131, 2.637, 8.177], [1.788, 3.089, 7.7], [8.803, 4.349, 11.801], [5.706, 2.26, 7.41], [6.842, 6.506, 6.278], [5.194, 5.204, 14.363], [4.022, 9.266, 10.623], [9.187, 0.963, 11.585], [1.14, 7.493, 12.312], [5.787, 7.476, 11.119], [2.231, 6.72, 13.194], [1.787, 7.688, 10.791], [0.94, 0.387, 15.603], [1.664, 10.233, 10.638], [1.63, 0.715, 11.921], [10.201, 5.088, 11.502], [1.808, 2.898, 6.062], [3.081, 8.616, 6.922], [8.86, 1.299, 14.898], [2.055, 8.965, 24.574], [1.045, 4.232, 11.9], [5.556, 8.963, 24.57], [5.482, 0.034, 20.948], [0.503, 6.908, 20.371], [7.427, 6.484, 15.839], [3.806, 2.565, 24.136], [5.922, 2.312, 19.932], [3.945, 1.23, 20.31], [9.064, 5.371, 20.938], [5.612, 7.753, 20.22], [3.808, 4.035, 22.745], [7.308, 4.034, 22.754], [4.784, 1.743, 16.694], [2.064, 6.522, 24.518], [9.147, 7.874, 20.582], [0.305, 4.038, 22.758], [7.305, 2.561, 24.141], [2.049, 5.445, 20.859], [7.448, 10.306, 18.683], [9.055, 6.521, 24.526], [3.899, 6.841, 20.512], [0.215, 1.238, 20.378], [3.494, 3.148, 19.81], [0.57, 8.858, 12.884], [2.279, 7.952, 20.17], [2.059, 3.713, 24.566], [7.31, 1.308, 22.554], [6.99, 9.246, 16.844], [3.814, 6.563, 22.56], [0.298, 1.312, 22.56], [9.098, 3.924, 17.439], [5.558, 5.152, 23.042], [0.303, 9.283, 22.76], [7.308, 6.561, 22.563], [7.807, 7.622, 18.43], [3.804, 9.283, 22.753], [9.054, 3.712, 24.574], [9.2, 4.069, 19.423], [2.066, 4.34, 18.957], [3.807, 7.814, 24.147], [9.246, 9.199, 18.978], [0.305, 7.816, 24.154], [9.056, 5.153, 23.05], [2.101, 0.486, 20.784], [5.557, 1.269, 24.506], [7.306, 7.813, 24.15], [3.804, 1.308, 22.554], [0.623, 3.043, 19.626], [7.308, 9.28, 22.756], [5.557, 6.519, 24.52], [7.361, 6.766, 20.313], [0.304, 2.565, 24.144], [4.056, 0.807, 18.341], [5.557, 10.397, 23.037], [0.308, 6.564, 22.568], [9.054, 8.964, 24.578], [2.054, 10.4, 23.043], [5.553, 3.711, 24.567], [5.382, 4.099, 19.358], [5.301, 8.223, 16.922], [7.233, 5.029, 19.086], [10.288, 4.693, 15.183], [2.054, 1.273, 24.511], [9.054, 10.4, 23.044], [7.263, 0.882, 20.38], [2.059, 5.154, 23.044], [9.059, 9.086, 16.824], [9.052, 1.27, 24.517], [3.129, 6.376, 16.17], [8.736, 2.314, 20.165], [7.361, 6.631, 13.241], [7.46, 9.242, 14.798], [3.91, 5.615, 18.822], [1.757, 3.851, 17.069], [6.308, 0.621, 16.253], [6.873, 0.764, 13.806], [8.587, 10.208, 12.439], [9.437, 6.449, 16.87], [0.264, 5.472, 18.898], [5.18, 3.654, 17.332], [3.449, 0.721, 15.663], [2.376, 9.195, 17.631], [9.099, 10.444, 20.883], [5.27, 6.051, 16.567], [5.696, 9.755, 12.602], [0.22, 7.896, 18.512], [3.544, 3.98, 12.799], [9.846, 9.528, 14.618], [5.476, 5.301, 20.975], [0.125, 0.217, 18.707], [10.317, 2.655, 16.086], [1.923, 5.261, 14.796]]}, "structure_after_r2SCAN": {"cell_angstrom": [10.5, 10.5, 30.0], "elements": "O Si O Si O O Si Si O Si O Si O O O O Si O O O O Si Si O O O Si O O O O O Si O O O O Si O O O O Si O O Si Si Si O O O Si O O Si O O O O O O Si Si O O O O O Si Si Si Si O O O O O Hf O Hf O Hf O O O O Hf O O O Hf O O O Hf Hf O O O O O Hf O O O Hf O O O O O Hf Hf Hf Hf Hf Hf O O Hf O O O O Hf Hf O Hf O O Hf O Hf O O O O Hf Hf Hf O O O O Ba O O O O Th O Th O O O Ba O Th O O O Th O O Th Th", "tags": "1100011110000011101010000110011010101000100101000000110010011111111111001212111211112212122112111112212212221221121221222122121222221111221212111111111111111111111111", "positions_angstrom": [[2.485, 0.253, 13.182], [7.413, 3.602, 11.194], [5.775, 4.204, 5.683], [0.482, 7.724, 6.326], [7.397, 4.171, 7.693], [3.038, 4.028, 10.121], [5.503, 9.112, 11.139], [2.292, 0.982, 14.618], [5.198, 2.485, 14.458], [7.151, 4.893, 6.246], [1.87, 5.605, 8.562], [2.647, 4.184, 8.572], [4.549, 8.046, 6.584], [10.038, 4.964, 7.558], [7.072, 2.78, 9.792], [6.856, 5.179, 10.592], [6.496, 6.559, 9.894], [0.224, 9.252, 5.782], [7.8, 7.532, 9.623], [6.677, 8.81, 7.697], [6.216, 3.522, 12.349], [1.114, 0.074, 6.234], [10.056, 5.0, 5.926], [2.691, 8.866, 8.487], [0.391, 0.531, 7.603], [10.363, 6.479, 12.338], [2.534, 3.563, 11.562], [0.072, 7.45, 7.902], [1.223, 1.496, 5.453], [10.167, 5.586, 9.987], [0.191, 1.192, 12.298], [8.544, 4.627, 5.422], [2.529, 8.975, 10.075], [0.797, 4.043, 5.446], [2.482, 1.994, 11.364], [3.434, 2.932, 5.737], [6.591, 9.83, 10.11], [5.918, 7.465, 7.215], [4.088, 4.281, 7.836], [10.306, 6.548, 5.444], [1.845, 2.534, 14.512], [8.363, 1.619, 7.788], [0.286, 5.98, 8.582], [0.346, 7.276, 15.268], [2.669, 10.062, 6.288], [5.074, 3.78, 13.476], [9.507, 0.617, 8.41], [7.537, 9.067, 9.043], [5.611, 6.534, 8.507], [2.092, 7.518, 6.274], [8.942, 9.605, 8.515], [4.738, 3.371, 6.64], [8.112, 2.078, 11.899], [9.644, 1.064, 9.971], [7.131, 2.637, 8.177], [1.788, 3.089, 7.7], [8.808, 4.394, 11.82], [5.706, 2.26, 7.41], [6.842, 6.506, 6.278], [5.297, 5.17, 14.27], [3.998, 9.296, 10.645], [9.255, 0.96, 11.548], [1.221, 7.484, 12.234], [5.752, 7.469, 11.081], [2.364, 6.746, 13.066], [1.781, 7.666, 10.691], [1.046, 0.291, 15.459], [1.642, 10.24, 10.552], [1.673, 0.698, 11.846], [10.225, 5.09, 11.506], [1.808, 2.898, 6.062], [3.081, 8.616, 6.922], [8.946, 1.202, 14.792], [2.231, 8.835, 24.383], [1.059, 4.213, 11.892], [5.732, 8.832, 24.379], [5.659, -0.073, 20.76], [0.653, 6.787, 20.195], [7.516, 6.509, 15.717], [3.982, 2.435, 23.945], [6.099, 2.2, 19.752], [4.108, 1.112, 20.12], [9.216, 5.232, 20.763], [5.77, 7.639, 20.07], [3.984, 3.905, 22.554], [7.484, 3.903, 22.563], [4.884, 1.675, 16.546], [2.24, 6.392, 24.327], [9.3, 7.748, 20.423], [0.481, 3.908, 22.566], [7.481, 2.43, 23.949], [2.211, 5.313, 20.666], [7.626, 10.231, 18.499], [9.231, 6.391, 24.334], [4.058, 6.726, 20.332], [0.392, 1.113, 20.174], [3.655, 3.038, 19.614], [0.669, 8.867, 12.778], [2.431, 7.82, 19.999], [2.235, 3.583, 24.375], [7.486, 1.178, 22.363], [7.108, 9.165, 16.712], [3.99, 6.433, 22.368], [0.474, 1.182, 22.368], [9.194, 3.815, 17.279], [5.734, 5.022, 22.851], [0.479, 9.153, 22.569], [7.485, 6.431, 22.372], [7.929, 7.54, 18.281], [3.98, 9.153, 22.562], [9.23, 3.582, 24.383], [9.36, 3.934, 19.252], [2.22, 4.244, 18.773], [3.983, 7.684, 23.955], [9.408, 9.091, 18.821], [0.481, 7.686, 23.962], [9.232, 5.023, 22.858], [2.269, 0.37, 20.61], [5.733, 1.139, 24.315], [7.482, 7.683, 23.959], [3.981, 1.178, 22.363], [0.788, 2.888, 19.34], [7.484, 9.15, 22.564], [5.733, 6.389, 24.328], [7.51, 6.643, 20.148], [0.48, 2.435, 23.953], [4.182, 0.699, 18.174], [5.733, 10.267, 22.846], [0.484, 6.434, 22.377], [9.23, 8.834, 24.387], [2.23, 10.27, 22.852], [5.729, 3.581, 24.375], [5.55, 3.975, 19.184], [5.393, 8.201, 16.815], [7.393, 4.946, 18.887], [10.357, 4.609, 15.032], [2.23, 1.143, 24.319], [9.23, 10.27, 22.852], [7.433, 0.778, 20.203], [2.235, 5.024, 22.853], [9.19, 8.972, 16.673], [9.228, 1.14, 24.326], [3.256, 6.45, 16.066], [8.929, 2.195, 20.028], [7.375, 6.745, 13.163], [7.57, 9.192, 14.66], [4.077, 5.514, 18.641], [1.913, 3.899, 16.853], [6.397, 0.543, 16.119], [6.948, 0.732, 13.721], [8.636, 10.177, 12.325], [9.508, 6.341, 16.752], [0.394, 5.347, 18.742], [5.336, 3.577, 17.172], [3.549, 0.621, 15.539], [2.561, 9.012, 17.349], [9.276, 10.316, 20.691], [5.365, 6.02, 16.466], [5.732, 9.699, 12.596], [0.35, 7.764, 18.34], [3.577, 3.963, 12.761], [9.934, 9.452, 14.524], [5.651, 5.183, 20.791], [0.289, 0.09, 18.519], [10.425, 2.577, 15.903], [1.958, 5.349, 14.723]]}, "run_times": ["melt and quench of 2 cells with the learned potential PET-MAD, 64 runs (166 atoms): 2,287 to 4,981 s each on 4 vCPUs (AMD EPYC, Intel Xeon).", "r²SCAN relaxation, 128 runs (166 atoms): 161 to 1,592 s each on 16 vCPUs (AMD EPYC, Intel Xeon).", "HSE06 single point, 4 runs (166 atoms): 442 to 631 s each on 16 vCPUs (AMD EPYC)."]}